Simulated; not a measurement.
{"formula": "BaAg2SiTe2S2", "space_group": "C2", "property": "band gap", "method": {"name": "HSE06, without phonons or spin–orbit coupling, but for the values that name the coupling", "program": "dft", "known_error": "In our tests on 80 compounds of Cu or Ag, HSE06 missed the measured gap by 0.35 eV on average, and was usually too narrow."}, "notes": ["The change that spin–orbit coupling makes to the gap is from HSE06 made self-consistent with it.", "Coordinates of k are in the reciprocal axes of the conventional cell."], "caution": "The crystal's structure or ground state is in some doubt; see the notes after the results.", "structure": {"cell": {"a": 10.878, "b": 7.215, "c": 7.08, "beta": 128.52}, "sites": [["Ag", "4c", 0.1823, 0, 0.2177], ["Ba", "2a", 0, 0.4875, 0], ["Si", "2b", 0, 0.0549, 0.5], ["Te", "4c", 0.1485, 0.8276, 0.8441], ["S", "4c", 0.1533, 0.2128, 0.4716]], "relaxed_in": "r²SCAN+rVV10", "starting_structure": "a calculated one from the Open Quantum Materials Database"}, "values": {"band_gap_eV": 1.18, "gap_type": "direct", "valence_top_at": "zone-boundary point k = (1, 0, 0)", "conduction_bottom_at": "zone-boundary point k = (1, 0, 0)", "least_direct_gap_eV": 1.18, "band_gap_with_spin_orbit_eV": 1.18, "least_direct_gap_with_spin_orbit_eV": 1.18}, "ground_state": {"method": "r²SCAN+rVV10", "program": "dft", "energy_above_hull_meV_per_atom": 88, "band_gap_eV": 0.72, "band_gap_with_spin_orbit_eV": 0.72, "magnetic_order": "none"}, "notes_on_the_results": {"notes": ["The remaining notes are on the crystal's structure and ground state.", "Started from a learned potential's guess instead, DFT relaxes the crystal into another form, with space group C2 and 27.21 Å³ per atom, which is 4 meV per atom lower."]}, "run_times": {"this_property": ["HSE06 single point with band energies (8 atoms, 4×4×4 k-mesh, bands at 1 k-point): 33 s on 16 vCPUs (Intel Xeon).", "HSE06 single point, 2 runs (8 atoms): 9 s (16 k-points) and 30 s (4×4×4 k-mesh) on 16 vCPUs (Intel Xeon).", "HSE06+SOC single point (8 atoms, 16 k-points): 99 s on 16 vCPUs (Intel Xeon).", "Together these used 46 vCPU-minutes."]}}